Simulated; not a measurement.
{"material": "amorphous Al₃O₃N", "defect": "interstitial Cu", "method": "These results are calculated by density functional theory, in the hybrid HSE06 unless a key names another functional. The film is modelled by 6 periodic cells, with no surface, which were chosen from 12 for a low energy and a wide gap. First the learned potential PET-MAD-S 1.6 quenched them from the melt at about 60 K/ps, with springs to keep hot anions from pairing. r²SCAN then aged each by keeping whichever of over 100 local disturbances lowered it, and r²SCAN+rVV10 relaxed it to zero stress. Plain r²SCAN then relaxed its atoms once more. Each site is a random hollow of a cell. The film only relaxes about the defect, and isn't melted or annealed with it, so an impurity that was there during growth may be bonded otherwise. The search can move the defect by a bond or more, and to another place at each charge. Our plane-wave PAW DFT code relaxed each charge at fixed volume and spin, first in r²SCAN (500 eV) from distorted starts and from the neighbouring charges' structures, and then in HSE06 (450 eV) from the best of those, and at some sites also from the bond that two holes make in the cell with nothing added, at the k-point (¼, ¼, ¼), with Γ too for the band edges. Spin–orbit coupling and zero-point motion are left out. Charged cells have Kumagai and Oba's correction, and vertical levels that of Gake et al., both in our own code, with the film's dielectric constants from perturbation theory in r²SCAN, at Γ in one to three of its cells. A carrier that is trapped away from the defect gets a point charge of its own, even in a neutral cell. Where such a neutral has one pair and no spin, the defect's point charge is shifted by the dipole of the ions' moves. With a distant carrier the correction is rough, and can be off by more than the error stated below.", "known_error": "In our tests, mostly on vacancies, H and main-group guests in oxides and nitrides, a site's thermodynamic level in HSE06 moved by 0.05 eV in VASP at the same structures (root mean square), by 0.2 in a cell four times as large, and by 0.2 with 60% more starts, which moved a mean of six sites by 0.1. Most hardly moved, and a few by 1 eV or more. Those starts moved HSE06's vertical levels by 0.4 eV, and formation energies in both HSE06 and r²SCAN by 0.2, apart from two sites in Si₃N₄. Where we compared them, HSE06's gaps of such cells lay from about 1.5 eV under measured ones (SiO₂ and AlN) to about 1 over (Nb₂O₅), so whether a level near an edge is in a real film's gap isn't settled.", "check_against_measurements": "We found no measured level of an identified defect in an amorphous nitride. In HSE06, eleven vertical levels in amorphous oxides were 0.9 eV from measured absorption, photoemission and detrapping energies (root mean square), which misses our bar of 0.6, though an absorption also has the attraction that these leave out. The error in a change was 1.2 eV, against 2.1 for predicting none. HSE06's thermodynamic levels in two silicate glasses failed against redox potentials in melts: under 80% of pairs were in order, and changes were worse than predicting none. A melt compensates each charge and these cells don't, and the errors follow the defect's charge, by about 1 eV for each unit.", "definitions": "A level is the Fermi level at which two relaxed charges are equal in energy, whatever barrier lies between them. A vertical level keeps the atoms of its first charge, and has no attraction between electron and hole. Each method's edges are its own highest filled and lowest empty levels of the same cell with nothing added. They can be tail states, and they and the film's own traps can lie on the miscoordinated atoms that a fast quench leaves. U is the level at which a charge gains an electron less that at which it loses one. It is given only at sites where every carrier is on or beside the defect, and the spin on the Cu changes in both steps with no bond between anions made or broken, so its mean needn't be the difference of the mean levels. A carrier counts as spread if under about half of it lies in a sphere of 15 atoms' volume. So small a cell can't hold a shallow, hydrogen-like state. A state with no unpaired electron is spin-restricted. Some vertical levels' final states were also tried with two unpaired electrons, of parallel or opposed spins, and the lowest that is on or beside the defect counts. Each method has its own state of each charge, which is the lowest that it found before any correction, except that one with a spread carrier has to be 0.7 eV lower to count, and one with a carrier trapped elsewhere 0.5 eV. Charges that weren't tried can be lower, as the film itself can trap further carriers. A bond is any contact within 0.45 Å of the covalent radii's sum that no third atom bridges at over 80°. But two cations, or two anions, that have two N or O neighbours in common count as bonded only if they share a filled orbital near the gap. Formation energies have the Fermi level at the method's own valence edge, and exchange atoms with fcc Cu. They leave out what the glass itself gained, where undoing the defect shows a gain. If the Cu held all the change, its formal valence would be the charge. An atom's spin or share is that in its Voronoi cell. Where a state lists contacts between the film's cations, two that have an N or O neighbour in common appear only if they share a filled orbital near the gap. A real bond can be missing from that list.", "charges_tried": ["+3", "+2", "+1", "0", "−1"], "site": "1 of 6", "place_angstrom": [2.57, 4.98, 3.37], "the_host_cells_atoms_by_number_of_bonds_in_r2scan": {"Al": {"4": 28, "5": 18, "6": 2}, "N": {"4": 16}, "O": {"3": 42, "4": 6}}, "structure_before_relaxing_made_from_the_r2scan_host": {"lattice_angstrom": [[10.774, 0.157, -0.122], [0.156, 10.521, -0.106], [-0.125, -0.107, 10.393]], "positions_angstrom": {"Al1": [5.99, 8.97, 6.45], "Al2": [10.01, 6.45, 3.83], "Al3": [9.03, 1.43, 5.79], "Al4": [8.91, 4.78, 9.29], "Al5": [5.64, 1.36, 5.29], "Al6": [7.68, 0.82, 0.96], "Al7": [2.91, 2.69, 2.61], "Al8": [1.27, 5.14, 8.08], "Al9": [4.89, 2.21, 9.53], "Al10": [9.44, 9.03, 2.05], "Al11": [3.37, 8.53, 4.75], "Al12": [6.07, 7.65, 3.89], "Al13": [5.68, 3.26, 1.41], "Al14": [7.52, 6.14, 5.97], "Al15": [10.36, 1.23, 1.78], "Al16": [0.39, 3.53, 4.42], "Al17": [7.42, 10.26, 3.69], "Al18": [6.94, 5.5, 3.08], "Al19": [7.24, 8.26, 1.04], "Al20": [1.81, 1.63, 10.02], "Al21": [9.11, 9.63, 8.13], "Al22": [4.69, 8.65, 9.72], "Al23": [5.06, 0.33, 1.96], "Al24": [8.85, 3.89, 2.1], "Al25": [1.78, 0.96, 4.71], "Al26": [5.54, 5.31, 9.24], "Al27": [4.84, 6.03, 6.11], "Al28": [10.25, 7.15, 7.22], "Al29": [6.33, 3.28, 6.9], "Al30": [2.38, 6.76, 10.2], "Al31": [2.74, 8.06, 7.6], "Al32": [7.39, 7.44, 8.73], "Al33": [1.24, 9.18, -0.06], "Al34": [1.91, 7.12, 2.56], "Al35": [1.87, 6.08, 5.5], "Al36": [10.3, 6.59, 0.78], "Al37": [6.49, 0.01, 8.87], "Al38": [3.19, 3.37, 5.77], "Al39": [1.0, 2.23, 6.86], "Al40": [0.38, 3.56, 1.07], "Al41": [0.56, 10.11, 7.22], "Al42": [9.68, 1.63, 9.02], "Al43": [9.36, 4.03, 6.96], "Al44": [2.33, 10.33, 2.22], "Al45": [8.98, 8.81, 5.14], "Al46": [3.57, 0.42, 7.5], "Al47": [3.39, 4.56, 0.68], "Al48": [4.64, 7.42, 1.71], "N49": [1.4, 6.79, 7.15], "N50": [10.15, 3.0, 5.73], "N51": [7.06, 8.84, 4.82], "N52": [2.11, 2.83, 4.29], "N53": [2.14, 3.19, 0.93], "N54": [9.74, 4.83, 0.56], "N55": [3.16, 6.29, 1.48], "N56": [6.66, 8.75, 9.76], "N57": [10.15, 5.36, 7.97], "N58": [4.9, 3.92, 10.24], "N59": [5.91, 1.47, 0.71], "N60": [2.81, 8.33, 9.42], "N61": [6.42, 7.02, 2.15], "N62": [4.21, 7.85, 6.32], "N63": [7.74, 9.84, 1.96], "N64": [6.2, 5.98, 4.72], "O65": [4.31, 3.71, 2.37], "O66": [7.42, 9.76, 7.37], "O67": [1.89, 8.7, 1.81], "O68": [4.75, -0.51, 8.6], "O69": [4.79, 9.22, 1.15], "O70": [10.84, 9.83, 8.81], "O71": [1.8, 3.84, 6.99], "O72": [7.35, 5.7, 9.3], "O73": [8.72, 5.33, 3.31], "O74": [2.31, 5.14, 9.49], "O75": [9.72, 8.23, 3.62], "O76": [10.38, 10.09, 1.11], "O77": [4.94, 2.91, 5.73], "O78": [0.61, 7.18, 10.34], "O79": [9.13, 6.86, 5.64], "O80": [7.71, 4.49, 6.58], "O81": [4.86, 6.79, 9.92], "O82": [5.05, 10.56, 6.09], "O83": [8.79, 0.1, 4.65], "O84": [4.45, 8.07, 3.44], "O85": [2.8, 10.04, 4.12], "O86": [5.85, 0.78, 3.61], "O87": [10.16, 8.96, 6.5], "O88": [1.85, 0.24, 0.53], "O89": [3.33, 1.58, 9.03], "O90": [7.06, 4.02, 2.12], "O91": [2.33, 9.75, 7.17], "O92": [3.51, 1.04, 2.34], "O93": [2.07, 7.37, 4.32], "O94": [0.46, 5.27, 4.8], "O95": [2.72, 1.62, 6.4], "O96": [0.7, 1.71, 8.53], "O97": [9.4, 0.74, 7.43], "O98": [7.26, 1.95, 5.84], "O99": [10.54, 3.45, 2.64], "O100": [5.31, 4.86, 7.5], "O101": [0.86, 0.83, 3.06], "O102": [0.33, 6.33, 2.46], "O103": [8.96, 7.67, 1.02], "O104": [6.68, 7.24, 7.11], "O105": [3.39, 5.18, 5.51], "O106": [10.62, 2.14, 0.23], "O107": [0.5, 0.65, 5.9], "O108": [8.19, 0.52, 9.65], "O109": [8.87, 3.16, 8.53], "O110": [6.04, 1.97, 8.24], "O111": [8.69, 1.96, 1.89], "O112": [9.06, 7.84, 8.43], "Cu113": [2.57, 4.98, 3.37]}}, "gap_in_hse06_ev": 4.67, "gap_in_r2scan_ev": 3.72, "levels": [{"charges": "+3/+2", "above_valence_edge_in_hse06_ev": 1.37, "below_conduction_edge_in_hse06_ev": 3.29, "above_valence_edge_in_r2scan_ev": 0.41, "notes_on_hse06": ["Here a carrier lies mainly on the film's atoms beyond the defect's first neighbours at charge +3 and +2, in a trap that the film has anyway or that the defect made."]}, {"charges": "+2/+1", "above_valence_edge_in_hse06_ev": 1.12, "below_conduction_edge_in_hse06_ev": 3.54, "above_valence_edge_in_r2scan_ev": 0.46, "notes_on_hse06": ["Here a carrier lies mainly on the film's atoms beyond the defect's first neighbours at charge +2, in a trap that the film has anyway or that the defect made."]}, {"charges": "+1/0", "above_valence_edge_in_hse06_ev": 4.86, "below_conduction_edge_in_hse06_ev": -0.2, "above_valence_edge_in_r2scan_ev": 4.09, "notes_on_hse06": ["Here it lies above the conduction edge, so charge 0 is at best metastable."]}, {"charges": "0/−1", "above_valence_edge_in_hse06_ev": 4.17, "below_conduction_edge_in_hse06_ev": 0.5, "above_valence_edge_in_r2scan_ev": 3.38}, {"charges": "+3/+1", "above_valence_edge_in_hse06_ev": 1.25, "below_conduction_edge_in_hse06_ev": 3.42, "above_valence_edge_in_r2scan_ev": 0.44, "notes_on_hse06": ["Here a carrier lies mainly on the film's atoms beyond the defect's first neighbours at charge +3, in a trap that the film has anyway or that the defect made."]}, {"charges": "+1/−1", "above_valence_edge_in_hse06_ev": 4.52, "below_conduction_edge_in_hse06_ev": 0.15, "above_valence_edge_in_r2scan_ev": 3.74}], "vertical_levels": [{"from_charge": "0", "to_charge": "+1", "above_valence_edge_in_hse06_ev": 2.83, "below_conduction_edge_in_hse06_ev": 1.84}, {"from_charge": "−1", "to_charge": "0", "above_valence_edge_in_hse06_ev": 2.82, "below_conduction_edge_in_hse06_ev": 1.84}], "u_by_charge_in_hse06_ev": {"0": -0.69}, "states_in_hse06": [{"charge": "+3", "unpaired_electrons": 0, "carriers": "some trapped elsewhere in the film", "lowest_of_the_charges_tried_at_fermi_levels": "below 1.25 eV", "formation_energy_in_r2scan_ev": -1.51, "correction_included_in_hse06_ev": 1.98, "bonds_of_the_added_Cu": "O at 1.85, N at 1.91, O at 2.26, Al at 2.44 Å", "new_bonds_between_anions": ["N56–O81 at 1.50 Å"], "trapped_pairs": [{"what": "two holes, in a new bond", "mainly_on": [{"atom": "N56", "from_the_added_atom_angstrom": 5.8, "bonds": "O at 1.50, Al at 1.84, Al at 1.90, Al at 1.93 Å"}, {"atom": "O81", "from_the_added_atom_angstrom": 4.7, "bonds": "N at 1.50, Al at 1.84, Al at 2.13 Å"}]}], "other_minima": [{"uncorrected_energy_over_this_in_hse06_ev": 0.68, "unpaired_electrons": 2}, {"uncorrected_energy_over_this_in_hse06_ev": 3.64, "unpaired_electrons": 2}], "unpaired_electrons_tried_in_either_method": [0, 2], "starts": {"HSE06": 4, "r²SCAN": 25}, "largest_force_ev_per_angstrom": 0.031, "relaxed_positions_of_atoms_that_moved_over_0.15_angstrom": {"Al9": [4.81, 2.16, 9.65], "Al22": [4.64, 9.0, 9.78], "Al26": [5.66, 5.15, 9.31], "Al27": [4.91, 6.13, 6.28], "Al30": [2.3, 6.89, 10.19], "Al32": [7.41, 7.19, 8.61], "Al33": [0.89, 9.3, 0.18], "Al37": [6.59, 0.54, 8.44], "Al47": [3.26, 4.63, 0.52], "N56": [6.21, 7.88, 9.82], "N59": [5.86, 1.58, 0.83], "N60": [3.14, 8.17, 9.32], "O65": [4.37, 3.58, 2.61], "O66": [7.33, 9.6, 7.56], "O68": [4.96, -0.12, 8.92], "O70": [10.7, 9.9, 8.9], "O72": [7.43, 5.5, 9.21], "O74": [2.19, 5.23, 9.52], "O78": [0.56, 7.34, 10.33], "O81": [5.33, 6.73, 10.2], "O82": [5.15, 10.62, 6.33], "O90": [7.11, 4.14, 1.94], "O91": [2.34, 9.78, 7.31], "O96": [0.68, 1.55, 8.47], "O108": [8.03, 0.59, 9.63], "O110": [6.02, 2.23, 8.3], "Cu113": [4.95, 4.71, 3.96]}}, {"charge": "+2", "unpaired_electrons": 1, "carriers": "some trapped elsewhere in the film", "formation_energy_in_r2scan_ev": -1.1, "correction_included_in_hse06_ev": 1.09, "bonds_of_the_added_Cu": "O at 1.86, N at 1.92, O at 2.30, Al at 2.43 Å", "atoms_with_most_spin": [{"atom": "N60", "spin": 0.77, "from_the_added_atom_angstrom": 6.4, "bonds": "Al at 1.81, Al at 1.84, Al at 1.88 Å"}, {"atom": "O81", "spin": 0.15, "from_the_added_atom_angstrom": 4.9, "bonds": "Al at 1.79, Al at 1.94, Al at 2.05 Å"}], "other_minima": [{"uncorrected_energy_over_this_in_hse06_ev": 0.26, "unpaired_electrons": 1}, {"uncorrected_energy_over_this_in_hse06_ev": 0.58, "unpaired_electrons": 1, "carriers": "on or beside the defect"}], "unpaired_electrons_tried_in_either_method": [1], "starts": {"HSE06": 3, "r²SCAN": 18}, "largest_force_ev_per_angstrom": 0.031, "relaxed_positions_of_atoms_that_moved_over_0.15_angstrom": {"Al15": [10.36, 1.38, 1.87], "Al18": [7.04, 5.56, 2.95], "Al22": [4.87, 8.72, 9.73], "Al27": [4.9, 6.11, 6.26], "Al30": [2.25, 6.84, 10.24], "Al33": [0.78, 9.32, 0.21], "Al47": [3.28, 4.61, 0.51], "N60": [3.16, 8.08, 9.27], "O65": [4.44, 3.52, 2.6], "O70": [10.7, 9.88, 8.9], "O74": [2.18, 5.21, 9.51], "O76": [10.3, 10.2, 1.21], "O78": [0.54, 7.34, 10.33], "O90": [7.12, 4.13, 1.92], "O91": [2.31, 9.74, 7.38], "Cu113": [5.01, 4.67, 3.95]}}, {"charge": "+1", "unpaired_electrons": 0, "carriers": "on or beside the defect", "lowest_of_the_charges_tried_at_fermi_levels": "above 1.25 eV and below 4.52 eV", "formation_energy_in_r2scan_ev": -0.64, "correction_included_in_hse06_ev": 0.41, "bonds_of_the_added_Cu": "O at 1.87, N at 1.92, O at 2.30, Al at 2.43 Å", "unpaired_electrons_tried_in_either_method": [0, 2], "starts": {"HSE06": 1, "r²SCAN": 16}, "largest_force_ev_per_angstrom": 0.02, "relaxed_positions_of_atoms_that_moved_over_0.15_angstrom": {"Al18": [7.04, 5.54, 2.96], "Al27": [4.88, 6.12, 6.29], "Al47": [3.31, 4.59, 0.52], "O65": [4.45, 3.5, 2.6], "O90": [7.14, 4.08, 1.96], "Cu113": [5.01, 4.65, 3.96]}}, {"charge": "0", "unpaired_electrons": 1, "carriers": "on or beside the defect", "formation_energy_in_r2scan_ev": 3.45, "bonds_of_the_added_Cu": "O at 2.03, N at 2.23, O at 2.34, Al at 2.52 Å", "atoms_with_most_spin": [{"atom": "Cu113", "spin": 0.34}, {"atom": "Al34", "spin": 0.11, "from_the_added_atom_angstrom": 2.5, "bonds": "O at 1.77, O at 1.79, O at 1.83, N at 1.98, Cu at 2.52 Å"}, {"atom": "N55", "spin": 0.11, "from_the_added_atom_angstrom": 2.2, "bonds": "Al at 1.87, Al at 1.88, Al at 1.94, Al at 1.98, Cu at 2.23 Å"}], "other_minima": [{"uncorrected_energy_over_this_in_hse06_ev": -0.39, "unpaired_electrons": 1, "carriers": "some trapped elsewhere in the film"}], "unpaired_electrons_tried_in_either_method": [1], "starts": {"HSE06": 2, "r²SCAN": 18}, "largest_force_ev_per_angstrom": 0.011, "relaxed_positions_of_atoms_that_moved_over_0.15_angstrom": {"Al47": [3.33, 4.6, 0.46], "O65": [4.48, 3.51, 2.61], "O81": [4.95, 6.82, 9.61], "O93": [1.95, 7.55, 4.42], "Cu113": [3.5, 5.17, 3.26]}}, {"charge": "−1", "unpaired_electrons": 0, "carriers": "on or beside the defect", "lowest_of_the_charges_tried_at_fermi_levels": "above 4.52 eV", "formation_energy_in_r2scan_ev": 6.83, "correction_included_in_hse06_ev": -0.03, "bonds_of_the_added_Cu": "O at 2.06, Al at 2.39, N at 2.46, Al at 2.60 Å", "unpaired_electrons_tried_in_either_method": [0], "starts": {"HSE06": 1, "r²SCAN": 13}, "largest_force_ev_per_angstrom": 0.023, "relaxed_positions_of_atoms_that_moved_over_0.15_angstrom": {"Al26": [5.65, 5.22, 9.19], "Al27": [4.93, 6.09, 6.26], "Al32": [7.2, 7.38, 8.75], "Al34": [2.01, 6.98, 2.73], "Al35": [1.96, 6.12, 5.32], "Al47": [3.32, 4.63, 0.45], "Al48": [4.55, 7.58, 1.82], "N55": [3.31, 6.35, 1.24], "O65": [4.46, 3.57, 2.61], "O67": [2.04, 8.61, 1.86], "O81": [5.19, 6.88, 9.34], "O93": [1.85, 7.69, 4.48], "O100": [5.44, 4.74, 7.5], "O105": [3.43, 5.18, 5.9], "Cu113": [3.39, 5.14, 3.39]}}]}